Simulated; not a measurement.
{"formula": "ZrV5Mo6", "space_group": "Immm", "property": "relaxed structure and formation energy", "method": {"name": "r²SCAN", "program": "dft", "known_error": "On alloys and other crystals with few anions or none in our tests, it missed measured formation enthalpies by 0.05 eV per atom and volumes by 1.5% on average. Its competing phases and elements may have used any of our builds. Put on one zero, their energies agreed within 0.13 meV per atom in nine of ten, but about one magnetic run in fifty ended in another state."}, "notes": ["A learned potential took the relaxation's first steps, and DFT finished it. No distortion of lower symmetry was looked for, except any that an order of spins or orbitals brings, so the crystal may be unstable against one.", "The hull is built from a list of measured and predicted phases of these elements, in the same method. Most of those were relaxed by a learned potential and then loosely by DFT, which in a few left the potential's cell as it was.", "In our tests the cohesive energies of 22 transition metals missed by 0.4 eV per atom on average, and a compound carries its elements' errors in proportion.", "The states at the Fermi level are averaged over about 0.1 eV.", "A label such as V1 counts that element's sites, in the structure's order.", "The formation energy is relative to ω-Zr (lower in r²SCAN than its usual form), bcc V and bcc Mo.", "Our list of phases has no other structure of this formula, so none was compared."], "structure": {"cell": {"a": 4.393, "b": 6.217, "c": 13.128}, "sites": [["Zr", "2a", 0, 0, 0], ["V", "2d", 0.5, 0, 0.5], ["V", "4i", 0, 0, 0.333], ["V", "4j", 0.5, 0, 0.1703], ["Mo", "4h", 0, 0.2388, 0.5], ["Mo", "8l", 0, 0.2556, 0.1712]], "relaxed_in": "r²SCAN", "before_relaxation": {"source": "a guess, made by putting other elements into a known structure and scaling its cell", "space_group": "Immm", "cell": {"a": 4.422, "b": 6.232, "c": 13.189}, "sites": [["Zr", "2a", 0, 0, 0], ["V", "2d", 0.5, 0, 0.5], ["V", "4i", 0, 0, 0.333], ["V", "4j", 0.5, 0, 0.1667], ["Mo", "4h", 0, 0.2453, 0.5], ["Mo", "8l", 0, 0.2523, 0.1685]]}}, "values": {"formation_energy_eV_per_atom": -0.04, "energy_above_hull_meV_per_atom": 91, "cohesive_energy_eV_per_atom": 5.28, "band_gap_eV": 0.0, "states_at_fermi_level_per_eV_per_atom": 0.8, "unenhanced_sommerfeld_coefficient_mJ_per_K2_per_mol_of_atoms": 1.88, "density_g_per_cm3": 8.54, "volume_Å3_per_atom": 14.94, "magnetic_order": "none", "dimensions_of_bonding": 3, "is_polar": false, "nearest_neighbours_Å": {"V–Mo": 2.58, "Zr–Mo": 2.73}, "neighbours": {"Zr": "8 Mo (4 at 2.73 and 4 at 2.75 Å) and 6 V (2 at 3.11 and 4 at 3.13 Å)", "V1": "8 Mo (4 at 2.65 and 4 at 2.71 Å), 4 V at 3.10 Å and 2 Zr at 3.11 Å", "V2": "8 Mo (4 at 2.65 and 4 at 2.67 Å) and 6 V (2 at 3.06, 2 at 3.10 and 2 at 3.11 Å)", "V3": "8 Mo (2 at 2.58, 4 at 2.71 and 2 at 2.76 Å), 4 V (2 at 3.06 and 2 at 3.11 Å) and 2 Zr at 3.13 Å", "Mo1": "6 V (4 at 2.65 and 2 at 2.76 Å), 2 Zr at 2.73 Å and 6 Mo (1 at 2.97, 4 at 3.14 and 1 at 3.25 Å)", "Mo2": "7 V at 2.58 to 2.71 Å, 1 Zr at 2.75 Å and 6 Mo at 3.02 to 3.18 Å"}, "lowest_mixture_of_other_formulas": [{"formula": "VMo", "space_group": "Pm-3m", "share_of_atoms": 0.75, "formation_energy_eV_per_atom": -0.13, "structure_is_from": "OQMD"}, {"formula": "Zr2VMo3", "space_group": "R-3m", "share_of_atoms": 0.25, "formation_energy_eV_per_atom": -0.134, "structure_is_from": "Alexandria"}], "energy_above_that_mixture_meV_per_atom": 91}, "notes_on_the_results": {"notes": ["No lower state came from starting with parallel or opposed spins."]}, "run_times": {"relaxation_and_ground_state": ["The learned potential PET-OMat, first guess at the structure, which DFT may not use (12 atoms): 12 s on 4 vCPUs (AMD EPYC).", "r²SCAN single point, 19 runs (12 atoms): from 14 s (240 k-points, light settings) to 52 s (200 k-points, spin-polarised, light settings) on 4 vCPUs, summing to 9.1 min.", "r²SCAN single point, 2 runs (24 atoms, spin-polarised, light settings): 25 s (120 k-points) and 26 s (100 k-points) on 16 vCPUs (AMD EPYC).", "r²SCAN relaxation, 2 runs (12 atoms): 11 s (192 k-points, 5 steps) and 12 s (480 k-points, 4 steps) on 16 vCPUs (AMD EPYC).", "r²SCAN single point with band energies (12 atoms, 243 k-points, bands at 220 k-points): 10 s on 16 vCPUs (AMD EPYC).", "Together these used 60 vCPU-minutes."]}}